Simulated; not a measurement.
{"formula": "Ba4Si23", "space_group": "Pm-3n", "property": "dilute substitutional solute", "of": {"solute": "B", "on_the_site_of": "Si"}, "method": {"name": "r²SCAN supercell, relaxed in a fixed cell and corrected for its strain", "program": "dft", "known_error": "In pure non-magnetic metals, plain r²SCAN missed 22 measured heats of solution by 0.13 eV on average and up to 0.5, 32 changes of volume by 0.6 Å³ and up to 3.8, with transition metals' the worst, and 18 bindings with a vacancy by 0.07 eV and up to 0.2, and all three heats at saturation were 0.3 to 0.7 eV too high; no compound was checked."}, "notes": ["One atom of B took the place of one of Si in a supercell of 54 atoms that repeats every 10.4 Å, and the atoms were relaxed in the fixed cell. Each of three unlike sites was calculated.", "An element's sites are numbered in the order in which the structure lists them.", "The remaining notes are on the crystal's structure and ground state.", "The measured crystal that matches it was made under high pressure, and may be only metastable at normal pressure."], "caution": "Some of these results are doubtful; see the notes after them.", "structure": {"cell": {"a": 10.354}, "sites": [["Ba", "2a", 0, 0, 0], ["Ba", "6c", 0.25, 0, 0.5], ["Si", "6d", 0.25, 0.5, 0], ["Si", "16i", 0.1854, 0.1854, 0.1854], ["Si", "24k", 0, 0.1211, 0.3065]], "relaxed_in": "r²SCAN", "starting_structure": "a measured one from the Crystallography Open Database"}, "values": {"replaces": "Si", "site": ["Si", "16i", 0.1854, 0.1854, 0.1854], "heat_of_solution_from_its_element_eV": -0.08, "chemical_potential_of_the_replaced_atom_for_that_heat_from_its_element_eV": 0.0, "heat_of_solution_at_saturation_eV": 0.28, "change_of_volume_Å3_per_solute_atom": -14.3}, "ground_state": {"method": "r²SCAN", "program": "dft", "energy_above_hull_meV_per_atom": 71, "magnetic_order": "none"}, "notes_on_the_results": {"notes": ["Its heat of solution on Si2 is −0.08 eV, counted from α-rhombohedral B (space group R-3m), so dissolving it gives off heat. By these energies the host lies above a mixture of other phases, and so can't grow in equilibrium. The conditions that those would set stand in for its growth, with a chemical potential, counted from the element at 0 K, of 0.00 eV for Si. The heat would be 0.13 eV on Si3 and 0.38 eV on Si1. At saturation the heat on Si2 is 0.28 eV, with chemical potentials, counted from the elements at 0 K, of −0.36 eV for B and 0.00 eV for Si, in equilibrium with elemental Si, solid BaSi₂ from the Materials Project and solid BaB₆ from the Materials Project. The higher the heat at saturation, the less dissolves there. The other elements' sites weren't calculated, and may be cheaper. The host lies 71 meV per atom above its competing phases of other formulas, and is taken as level with them for the chemical potentials, which is a convention: setting them by the host and some of those phases could move a heat by many times that much.", "With the B on Si2, relaxing moves the nearest atoms: 4 Si by 0.26 Å inwards. The B ends 0.03 Å off the site, and as nearest neighbours has 4 Si at 2.08 to 2.12 Å. By the cell's stress and the host's bulk modulus, each atom of B would shrink the crystal by 14.3 Å³, or 70% of a mean atom's volume. For the fixed cell's strain, 0.03 eV has been taken off its energy there. For a large misfit, larger cells changed the heats by up to 0.2 eV in our three tests, and may change them by more. This state has no moments, and no run started with one on the solute.", "On Si3 the B would change the volume by −14.2 Å³, and has 4 Si at 2.11 to 2.22 Å. On Si1 it would change the volume by −14.2 Å³, and has 4 Si at 2.17 Å.", "No site between the atoms was calculated, and B usually prefers one in a metal. Each cell was relaxed again after the B had been pushed 0.3 Å off its place, so that no symmetry could hold it. That gained no more than 0.02 eV. A lower form may still have been missed. Zero-point motion and the entropy of vibrations are left out."]}, "run_times": {"this_property": ["Choice of a supercell: 2 s on 16 vCPUs (AMD EPYC).", "r²SCAN single point, 6 runs (54 atoms, 128 k-points): 19 to 66 s each on 16 vCPUs, summing to 3.8 min.", "r²SCAN relaxation in a fixed cell, 9 runs (54 atoms, 3×3×3 k-mesh): from 15 s (4 steps) to 68 s (5 steps) on 16 vCPUs, summing to 4.8 min.", "Together these used 2.3 vCPU-hours.", "Its runs, timed or not, include those on the perfect crystal, but not any shared ones behind its elements' energies and its competing phases."]}}